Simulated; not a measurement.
{"material": "amorphous B₆₇Si₃₃ oxynitride with 50% N", "nominal_atomic_percent": {"B": 28.73, "N": 28.56, "O": 28.56, "Si": 14.15}, "how_its_cells_were_made": "The learned potential PET-MAD-S 1.6 cooled 6 melts of about 98 atoms (starting temperature 3300 to 4200 K) at 92 to 120 K/ps, with its pressure corrected to DFT's, to 45% of their starting temperature, and then to 300 K in a few ps. VASP, in r²SCAN+rVV10 without spin, then relaxed each glass's atoms and volume at 0 K. Springs kept the hot anions from pairing. So fast a quench leaves more disorder than a real glass has, and the composition may really crystallise or unmix.", "cell": "Number 6 of 6. One cell's values scatter about the glass's.", "atoms_in_the_cell": {"B": 28, "N": 28, "O": 28, "Si": 14}, "structure": {"method": "A learned potential's quench, last relaxed in r²SCAN+rVV10 by our DFT code.", "cubic_cell_side_angstrom": 10.271, "positions_angstrom": {"B": [[10.07, 5.42, 9.27], [9.2, 9.61, 3.09], [9.67, 2.06, 5.8], [9.37, 4.41, 6.41], [7.22, 5.62, 6.37], [1.42, 5.69, 3.05], [0.0, 2.91, 9.97], [3.35, 0.01, 7.34], [7.5, 3.23, 5.45], [1.38, 3.38, 6.36], [1.38, 7.69, 4.29], [8.05, 7.94, 2.06], [6.66, 3.12, 9.97], [2.24, 2.06, 0.46], [3.25, 3.24, 4.54], [1.72, 8.74, 6.9], [8.37, 1.38, 10.18], [4.81, 4.08, 8.86], [8.34, 4.84, 9.69], [5.5, 0.05, 6.51], [9.93, 6.13, 4.93], [1.52, 1.43, 4.97], [6.04, 5.5, 9.78], [10.26, 4.12, 3.28], [4.23, 7.08, 0.34], [9.33, 5.98, 2.58], [3.16, 5.83, 4.97], [7.97, 7.06, 8.41]], "N": [[8.81, 6.16, 9.2], [9.56, 4.07, 9.53], [1.64, 8.51, 2.98], [8.3, 2.0, 5.33], [9.7, 1.74, 0.32], [4.47, 8.5, 3.99], [1.73, 1.6, 1.75], [5.53, 2.84, 9.13], [2.09, 2.72, 5.28], [10.2, 3.24, 6.41], [7.94, 4.33, 6.31], [6.62, 8.33, 2.26], [4.04, 10.11, 2.22], [9.45, 5.21, 3.86], [1.44, 2.92, 9.86], [6.32, 3.34, 4.62], [9.29, 8.66, 2.04], [5.55, 6.46, 0.42], [8.08, 6.49, 2.03], [3.81, 4.55, 4.78], [1.2, 5.69, 9.3], [0.41, 6.31, 2.11], [3.97, 2.32, 3.61], [7.06, 4.5, 10.16], [2.14, 6.36, 4.1], [9.38, 0.73, 2.94], [6.43, 0.7, 3.5], [4.32, 9.43, 6.67]], "O": [[8.2, 0.38, 9.27], [7.44, 8.23, 8.95], [0.29, 1.06, 5.49], [8.44, 9.45, 4.27], [1.36, 4.31, 3.08], [2.09, 8.49, 5.54], [3.54, 1.68, 0.2], [5.59, 0.04, 9.54], [1.13, 8.18, 0.2], [6.66, 10.1, 7.17], [3.71, 7.48, 1.54], [5.32, 1.17, 5.77], [7.53, 6.7, 7.17], [5.6, 5.58, 3.0], [9.98, 5.65, 6.22], [2.01, 10.0, 7.35], [3.75, 6.69, 5.9], [6.21, 5.84, 5.49], [2.14, 0.57, 4.14], [9.68, 3.11, 2.65], [0.05, 7.43, 4.7], [3.57, 4.25, 9.32], [1.4, 7.79, 7.78], [2.05, 4.06, 7.31], [5.47, 5.25, 8.54], [7.29, 2.11, 0.36], [3.77, 1.13, 7.99], [3.45, 7.23, 9.48]], "Si": [[3.01, 1.09, 2.84], [8.08, 0.79, 4.1], [0.57, 7.97, 1.73], [3.31, 8.6, 2.65], [5.47, 1.88, 4.3], [4.64, 1.37, 9.33], [5.5, 4.83, 4.45], [5.58, 9.53, 2.98], [6.94, 9.77, 8.74], [10.26, 1.74, 1.93], [6.35, 6.59, 2.0], [2.03, 4.23, 8.93], [3.84, 8.27, 5.52], [1.81, 7.28, 9.29]]}}, "density": {"method": "The volume that VASP's r²SCAN+rVV10 gave after the learned potential's quench.", "known_error": "It was 4% from the measured density (root mean square) in 45 oxide glasses and dense films.", "g_per_cm3": 2.35}, "thermal_conductivity": {"method": "Calculated by the harmonic theory of Allen and Feldman, in r²SCAN+rVV10 without spin, by our plane-wave PAW DFT code. That relaxed the cell's atoms again at its volume, to 0.003 eV/Å, and found its force constants by perturbation theory, at 500 eV and Γ. They were interpolated to 4×4×4 wavevectors, with the long-ranged forces of the Born charges. A mode's diffusivity sums its couplings to the others by the heat flux, and we gave that sum's delta function a Gaussian's standard deviation of 2.2 meV, which is four spacings of the lower half of the modes. The modes have Bose–Einstein statistics, and the structure is frozen at every temperature. Anharmonicity, the long free paths of sound waves, any electrons' heat and a film's interfaces are left out.", "known_error": "It usually reads low, and it failed its check on films. For about 55 bulk oxide glasses at room temperature, it gave a median 0.8 of the measured value, and 0.65 to 1.1 for eight in ten. About a quarter of those were measured as diffusivities, which we multiplied by our own heat capacities. For 19 oxide and nitride films the median was 0.8 too, but that range was 0.5 to 1.6, and it predicted the changes between one laboratory's films no better than assuming none. In–Zn and In–Ga–Zn oxides read 0.45 to 0.75, and no oxide of Hf or Zr could be checked. Other temperatures are nearly unchecked, and the cold values can be much lower still, as Si₃N₄'s was at 100 K.", "at_300_k_w_per_m_k": 0.899, "along_x_y_and_z_at_300_k_w_per_m_k": [1.11, 0.97, 0.613], "by_temperature_w_per_m_k": {"100 K": 0.348, "150 K": 0.53, "200 K": 0.679, "250 K": 0.8, "300 K": 0.899, "400 K": 1.05, "500 K": 1.15, "600 K": 1.22}}, "dielectric_response": {"method": "Perturbation theory in r²SCAN+rVV10 by our DFT code, on a shifted 2×2×2 mesh, with the ions' part from the harmonic modes at Γ. One soft mode can dominate that part in a cell.", "known_error": "These weren't themselves checked against measurements. In 356 oxide cells both constants were a median 2% above those of a method in VASP, whose static constant erred by about 25% against measured oxides. That one was 1.6 to 1.8 times too high for five of nine films with much La or Zr, and only 0.4 to 0.6 of the four highest measured constants, those of Nb₂O₅, SrTa₂O₆, LaLuO₃ and a bismuth borate.", "electronic_dielectric_constant": 2.94, "static_dielectric_constant": 4.96, "mean_born_charges_e": {"B": 2.09, "N": -2.02, "O": -1.72, "Si": 3.32}}, "run_times": ["r²SCAN+rVV10 relaxation, perturbation theory with a field and Allen–Feldman sums in our DFT code (98 atoms): 330 s on 16 vCPUs (AMD EPYC)."]}